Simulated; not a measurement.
{"formula": "HfTiNb", "space_group": "C2/m", "property": "magnetic ground state among collinear orders", "method": {"name": "r²SCAN", "program": "dft", "known_error": "On metals with no moment on V to Ni or in an f shell in our tests, it told rightly whether a magnet has a net moment or is an antiferromagnet in 4 of 7, gave moments to 7 of 18 that have no magnetic order, and made weak magnets' moments several times too large. Its competing phases and elements may have used any of our builds. Put on one zero, their energies agreed within 0.13 meV per atom in nine of ten, but about one magnetic run in fifty ended in another state."}, "notes": ["The values leave out spin–orbit coupling."], "structure": {"cell": {"a": 10.082, "b": 4.706, "c": 5.932, "beta": 124.72}, "sites": [["Hf", "4i", 0.1709, 0, 0.2619], ["Ti", "4i", 0.4667, 0, 0.2209], ["Nb", "4i", 0.1422, 0, 0.7426]], "relaxed_in": "r²SCAN", "starting_structure": "a calculated one from the Alexandria database"}, "values": {"magnetic_order": "none", "kind_of_order_is_decided_in_this_method": true, "net_moment_μB_per_formula_unit": 0.0}, "ground_state": {"method": "r²SCAN", "program": "dft", "energy_above_hull_meV_per_atom": 69}, "notes_on_the_results": {"notes": ["No lower state came from starting with parallel or opposed spins."]}}